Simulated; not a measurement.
{"property": "core-level binding energies and their shifts (XPS)", "surface": "bare Al(111)", "species": "What this step leaves on the surface.", "step": "Dissociative adsorption, on bare Al(111): SiMe₃(NMe₂) dissociates at its bond to NMe₂", "equation": "SiMe₃(NMe₂) → SiMe₃* + NMe₂*", "notation": "A star marks what is bound to the surface. Me is methyl and NMe₂ is dimethylamido.", "molecules": ["SiMe₃(NMe₂), (dimethylamino)trimethylsilane (DMATMS)"], "structure_from": "r²SCAN+rVV10 in our DFT code relaxed it, after a search with a learned potential. Nothing here shows that the step occurs, and the product may have lower forms.", "series": ["Core levels after a step on several surfaces: SiMe₃(NMe₂) dissociates at its bond to NMe₂, changing the surface", "Core levels after a step on bare Al(111): SiMe₃L dissociates at its bond to L, changing the ligand L"], "slab": "The slab was cut from the bulk crystal, with 4 atomic layers. The lowest 2 are held at the bulk's places. Here its cell has 64 Al, Si, 5 C, 15 H and N in all, on 1.10 nm², which makes 0.91 of the added species per nm².", "definition": "A binding energy is the energy that takes one electron out of that atom's core shell, with the other electrons relaxed and the nuclei held, as in the main line of an X-ray photoelectron spectrum (XPS). It counts from the Fermi level. For a shift from a gas, the clean face's work function is added. A shift is this line less the other, so that a positive one is a higher binding energy. Its initial-state part is the change in the depth of the shell's Kohn–Sham level without a hole, and its final-state part is the rest, which is negative where the hole is better screened. Satellites, multiplets and vibrations are left out.", "method": "Plane-wave PAW DFT in VASP 6.6.1, in r²SCAN, RPBE and PBEsol, all on that one structure, with a cutoff of 450 eV, real-space projectors, Gaussian smearing of 0.15 eV, a Γ-centred 3×3 mesh, and the Coulomb kernel cut off across the vacuum. The PAW files are Al_GW, Si_GW, C, H and N_GW. Each energy is the difference of two self-consistent total energies, with and without the hole (ΔSCF). The hole is spherical and has no spin, and the rest of the core is frozen. The runs have no spin. The electron goes to the Fermi level. Our own classical correction, for a charge and its mirror image with the calculated dipole, takes out the repulsion of the hole's periodic images. Charges are Bader's, from critic2, and count the hole's own. They're only a rough guide to a shift, since a hole makes its atom's basin swell, and the border between two atoms of one element moves easily. So a species' gain of Bader electrons overstates what the hole draws from the slab, most of all where its atom is bonded to the surface. A bond here is a distance within about 0.4 Å of the sum of two covalent radii. For H that is 0.3 Å, so a line's fragment may be named without an H that bridges to the surface.", "scale": "The calculation gives only differences, so each functional is made to match one measured line of each element, which no shift depends on: Si 2p3/2 at 107.1 eV in SiH4 gas (our estimate from the 107.3 eV that Ozaki et al., 2016 give for Si 2p, which we take for the doublet's centre); N 1s at 405.52 eV in NH3 gas (as given by Jana and Herbert, 2023); C 1s at 290.84 eV in CH4 gas (as given by Wang and Chong, 2025); Al 2p3/2 at 72.7 eV from the Fermi level in aluminium (as given by Preobrajenski et al., 2021).", "known_errors": "Our lab check was on faces of metals, clean and with atoms or small molecules. r²SCAN missed 19 measured shifts of the substrate's own top atoms by 0.07 eV on average, or 20% of their mean size (RPBE by 0.06 eV and PBEsol by 0.06 eV), and by 0.1 at most, and had the right sign in 15 of the 15 of 0.2 eV or more. It missed 34 binding energies by 0.20 eV on average, or 0.05% (RPBE by 0.26 eV and PBEsol by 0.27 eV), and by 0.7 at most. In a change of those from one species or surface to another it missed by 0.29 eV, or 23% of the changes' mean size. That met our own marks. It had no case like this one, with such a species on this sort of substrate, so these values' errors may be larger. On the molecules by which we chose the PAW files, r²SCAN's shifts differed on average from those of all-electron PySCF, whose whole core relaxes, by 0.18 eV for Si (7%; 6 molecules; 0.11 eV in the final-state part alone), 0.04 eV for N (1%; 8 molecules; 0.02 eV in the final-state part alone), 0.05 eV for C (1%; 10 molecules; 0.03 eV in the final-state part alone) and 0.15 eV for Al (6%; 6 molecules; 0.09 eV in the final-state part alone). In tests on Al, Cu or Ru, a line moved by 0.02 eV on average and 0.07 at most with the holes twice as far apart, at the same coverage (6 holes, in PBEsol); by 0.01 eV on average and 0.02 at most with a finer k-mesh (6 holes, in PBEsol); by 0.04 eV on average and 0.14 at most with a cutoff of 600 eV and exact projectors (6 holes, in r²SCAN). At the top of a tall species the holes' distance moved one by 0.11 eV. No thicker slab of a metal was tested. No shift of a surface species from a free molecule was checked against measurements, and such a one also has the error of the face's vacuum level. The lines are for this coverage, and include the field of the species in the other cells. In three PBEsol tests outside metals, a quarter of the coverage moved a line by 0.14 to 0.37 eV, or 14 to 27% of the species' change to the vacuum level. A line also depends on its structure: bonds 0.02 Å shorter moved one molecule's Hf 4f by 0.22 eV.", "substrate": {"about": "Its own lines are of a hole in a supercell of 64 atoms of the bulk crystal, at the slab's calculated lattice. The scales' crystals have lattices of their own, so even a pure metal's line can differ a little from the one that sets its scale.", "binding_energy_eV": {"Al 2p3/2": {"r²SCAN": 72.65, "RPBE": 72.64, "PBEsol": 72.64}}, "clean_face's_work_function_eV": {"r²SCAN": 4.07, "RPBE": 3.97, "PBEsol": 4.1}, "work_function_with_the_species_in_r²SCAN_eV": 3.57}, "lines": [{"line": "Si 2p3/2", "atom": "Si1", "which_is": "Si in C3H9Si, bonded to 3 C, and to Al of the surface", "atoms_like_it_with_itself": 1, "bond_lengths_ang": {"C": [1.89, 1.89, 1.89], "surface Al": [2.54]}, "height_over_the_clean_face's_outermost_heavy_atom_ang": 2.8, "binding_energy_eV": {"r²SCAN": 99.49, "RPBE": 99.53, "PBEsol": 99.61}, "shifts": [{"from": "free SiMe3(NMe2)'s Si bonded to N and 3 C", "eV": {"r²SCAN": -2.3, "RPBE": -2.29, "PBEsol": -2.15}, "initial-state_part_in_r²SCAN_eV": 0.41, "final-state_part_in_r²SCAN_eV": -2.71}], "in_r²SCAN": {"bader_charge_without_and_with_the_hole_e": [1.61, 0.97], "species'_gain_of_bader_electrons_with_the_hole": 0.62, "correction_for_the_hole's_images_already_included_eV": -0.04}}, {"line": "N 1s", "atom": "N2", "which_is": "N in C2H6N, bonded to 2 C, and to 2 Al of the surface", "atoms_like_it_with_itself": 1, "bond_lengths_ang": {"C": [1.48, 1.48], "surface Al": [2.05, 2.1]}, "height_over_the_clean_face's_outermost_heavy_atom_ang": 1.8, "binding_energy_eV": {"r²SCAN": 398.71, "RPBE": 398.7, "PBEsol": 398.87}, "shifts": [{"from": "free SiMe3(NMe2)'s N bonded to 2 C and Si", "eV": {"r²SCAN": -0.95, "RPBE": -1.03, "PBEsol": -0.92}, "initial-state_part_in_r²SCAN_eV": 1.9, "final-state_part_in_r²SCAN_eV": -2.85}], "in_r²SCAN": {"bader_charge_without_and_with_the_hole_e": [-1.58, -1.37], "species'_gain_of_bader_electrons_with_the_hole": 0.4, "correction_for_the_hole's_images_already_included_eV": -0.01}}, {"line": "C 1s", "atom": "C3", "which_is": "C in C2H6N, bonded to 3 H and N", "atoms_like_it_with_itself": 2, "bond_lengths_ang": {"H": [1.09, 1.09, 1.1], "N": [1.48]}, "height_over_the_clean_face's_outermost_heavy_atom_ang": 2.7, "binding_energy_eV": {"r²SCAN": 285.67, "RPBE": 285.63, "PBEsol": 285.64}, "shifts": [{"from": "free SiMe3(NMe2)'s C bonded to 3 H and N", "eV": {"r²SCAN": -1.42, "RPBE": -1.49, "PBEsol": -1.4}, "initial-state_part_in_r²SCAN_eV": 0.98, "final-state_part_in_r²SCAN_eV": -2.4}], "in_r²SCAN": {"bader_charge_without_and_with_the_hole_e": [0.32, -0.8], "species'_gain_of_bader_electrons_with_the_hole": 0.45, "range_of_the_like_atoms'_initial-state_shifts_from_this_one_eV": [0.0, 0.06], "correction_for_the_hole's_images_already_included_eV": -0.03}}, {"line": "C 1s", "atom": "C4", "which_is": "C in C3H9Si, bonded to 3 H and Si", "atoms_like_it_with_itself": 3, "bond_lengths_ang": {"H": [1.09, 1.09, 1.1], "Si": [1.89]}, "height_over_the_clean_face's_outermost_heavy_atom_ang": 3.6, "doubt": "With a hole in every cell the work function is under 2 eV, so the species probably draws too many electrons. In one such test, putting the holes twice as far apart cut those by 30%, and the line by 0.11 eV.", "binding_energy_eV": {"r²SCAN": 284.18, "RPBE": 284.21, "PBEsol": 284.23}, "shifts": [{"from": "free SiMe3(NMe2)'s C bonded to 3 H and Si", "eV": {"r²SCAN": -1.42, "RPBE": -1.48, "PBEsol": -1.41}, "initial-state_part_in_r²SCAN_eV": 0.54, "final-state_part_in_r²SCAN_eV": -1.96}], "in_r²SCAN": {"bader_charge_without_and_with_the_hole_e": [-0.73, -1.39], "species'_gain_of_bader_electrons_with_the_hole": 0.51, "range_of_the_like_atoms'_initial-state_shifts_from_this_one_eV": [-0.01, 0.06], "correction_for_the_hole's_images_already_included_eV": -0.11}}, {"line": "Al 2p3/2", "atom": "Al5", "which_is": "surface Al bonded to 7 Al, and to N of the species", "atoms_like_it_with_itself": 1, "bond_lengths_ang": {"Al": "2.72 to 2.96", "species N": [2.1]}, "height_over_the_clean_face's_outermost_heavy_atom_ang": 0.3, "binding_energy_eV": {"r²SCAN": 73.02, "RPBE": 73.04, "PBEsol": 73.04}, "shifts": [{"from": "the substrate's own line", "eV": {"r²SCAN": 0.37, "RPBE": 0.39, "PBEsol": 0.4}, "initial-state_part_in_r²SCAN_eV": 0.41, "final-state_part_in_r²SCAN_eV": -0.04}], "in_r²SCAN": {"bader_charge_without_and_with_the_hole_e": [0.58, -0.53], "correction_for_the_hole's_images_already_included_eV": 0.0}}, {"line": "Al 2p3/2", "atom": "Al6", "which_is": "surface Al bonded to 6 Al, and to Si of the species", "atoms_like_it_with_itself": 1, "bond_lengths_ang": {"Al": [2.82, 2.82, 2.86, 2.86, 2.88, 2.89], "species Si": [2.54]}, "height_over_the_clean_face's_outermost_heavy_atom_ang": 0.3, "binding_energy_eV": {"r²SCAN": 72.49, "RPBE": 72.55, "PBEsol": 72.57}, "shifts": [{"from": "the substrate's own line", "eV": {"r²SCAN": -0.16, "RPBE": -0.09, "PBEsol": -0.08}, "initial-state_part_in_r²SCAN_eV": -0.15, "final-state_part_in_r²SCAN_eV": -0.01}], "in_r²SCAN": {"bader_charge_without_and_with_the_hole_e": [0.63, -1.0], "correction_for_the_hole's_images_already_included_eV": 0.0}}, {"line": "Al 2p3/2", "atom": "Al7", "which_is": "surface Al bonded to 8 Al, and to N of the species", "atoms_like_it_with_itself": 1, "bond_lengths_ang": {"Al": "2.72 to 2.98", "species N": [2.05]}, "height_over_the_clean_face's_outermost_heavy_atom_ang": 0.2, "binding_energy_eV": {"r²SCAN": 72.96, "RPBE": 72.97, "PBEsol": 72.96}, "shifts": [{"from": "the substrate's own line", "eV": {"r²SCAN": 0.31, "RPBE": 0.32, "PBEsol": 0.32}, "initial-state_part_in_r²SCAN_eV": 0.29, "final-state_part_in_r²SCAN_eV": 0.02}], "in_r²SCAN": {"bader_charge_without_and_with_the_hole_e": [0.61, -0.61], "correction_for_the_hole's_images_already_included_eV": 0.0}}], "agreement_of_the_functionals": {"shifts_whose_sign_they_agree_on": 6, "shifts_whose_sign_they_disagree_on": 0, "other_shifts_within_0.1_eV_of_zero_in_one_or_more": 1, "their_mean_span": "0.08 eV, or 8% of the shifts' mean size"}, "clean_face's_top_atoms'_binding_energies_in_r²SCAN_eV": ["Al bonded to 9 Al, 0.0 Å deep: 72.58", "Al bonded to 12 Al, 2.3 Å deep: 72.63"], "structure": {"about": "In Å, with z along the outward normal. The atoms with lines are numbered, and the rest of the species and the slab's nearest atoms follow.", "cell_ang": [[11.281, 0.0, 0.0], [-5.641, 9.77, 0.0], [0.0, 0.0, 22.0]], "atoms": ["Si1 0.00 0.00 0.00", "N2 0.67 -4.28 -1.00", "C3 -0.43 -3.87 -0.11", "C4 -1.62 -0.55 0.80", "Al5 1.38 -3.00 -2.50", "Al6 0.01 -0.46 -2.50", "Al7 0.04 -5.38 -2.61", "C 1.47 -0.86 0.82", "H 2.39 -0.31 0.59", "H 1.36 -0.87 1.91", "H 1.63 -1.89 0.48", "H -1.94 -1.56 0.54", "H -2.42 0.13 0.50", "H -1.53 -0.49 1.89", "C 0.18 1.81 0.51", "H 0.17 1.87 1.60", "H 1.11 2.26 0.16", "H -0.64 2.43 0.13", "C 1.67 -4.90 -0.10", "H -1.21 -3.33 -0.66", "H -0.90 -4.74 0.36", "H -0.07 -3.20 0.68", "H 1.26 -5.79 0.38", "H 1.98 -4.19 0.67", "H 2.57 -5.21 -0.65", "Al 2.92 -5.41 -3.01", "Al -1.47 -2.85 -3.02", "Al 1.42 -7.80 -2.85", "Al -1.39 -7.79 -2.79", "Al -1.39 1.97 -2.91", "Al 2.81 -0.52 -2.82", "Al -2.78 -5.35 -2.86", "Al 4.21 -2.93 -2.83", "Al 1.44 1.98 -2.88", "Al -2.85 -0.45 -2.87", "Al 1.36 -4.52 -5.05", "Al 0.00 -6.97 -5.13", "Al -1.39 -4.56 -5.16", "Al 1.40 0.32 -5.11", "Al -1.38 0.32 -5.13", "Al 0.04 -2.08 -5.13", "Al 2.80 -2.11 -5.13"]}, "run_times": ["the ground state of a slab in VASP, in PBEsol and then RPBE and then r²SCAN (86 atoms): 437 s on 16 vCPUs (Intel Xeon).", "a core hole of a slab in VASP, in PBEsol and then RPBE and then r²SCAN, 7 runs (86 atoms): 446 to 811 s each on 16 vCPUs (AMD EPYC, Intel Xeon)."]}